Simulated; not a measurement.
{"formula": "SrLaVO4", "space_group": "I4mm", "property": "piezoelectric response", "method": {"name": "r²SCAN+U (U = 1 eV on V), from the Berry phases and stresses of strained cells, the Born charges and the vibrations at Γ, at 0 K, with those charges from Berry phases, and with the electronic permittivity in HSE06, in its magnetic order and averaged over that order's domains", "program": "dft", "known_error": "In our tests of r²SCAN on three crystals like wurtzite, d₃₃ was 2 to 20% from the measured one, and a soft crystal's coefficients, or those whose electrons' and atoms' parts largely cancel, can be much further off; none of those tests was on a magnet."}, "notes": ["Perturbation theory here doesn't take r²SCAN with spin, so the electronic permittivity, on which k² and g rest in part, is HSE06's. In our tests HSE06's electronic permittivity was 5% below the measured one in MnO, and 7 to 25% below PBEsol+U's in four oxides.", "The coefficients are the independent ones of one structural domain, in Voigt's notation, with x along a and y in the plane of a and b. e is for a held strain, and d for a free crystal. Both change sign in the inverted crystal.", "The remaining notes are on the crystal's structure and ground state.", "In our tests on oxides, the gap in r²SCAN with a U missed measured ones by 0.5 eV on average, and was about as often too wide as too narrow.", "r²SCAN+U can choose the wrong magnetic order, or give one to a crystal that really has none."], "caution": "Some of these results are doubtful; see the notes after them.", "structure": {"cell": {"a": 3.867, "c": 12.682}, "sites": [["Sr", "2a", 0, 0, 0], ["La", "2a", 0, 0, 0.2878], ["V", "2a", 0, 0, 0.6411], ["O", "2a", 0, 0, 0.47], ["O", "2a", 0, 0, 0.8088], ["O", "4b", 0, 0.5, 0.147]], "relaxed_in": "r²SCAN+U (U = 1 eV on V)", "starting_structure": "a calculated one from the Materials Project"}, "values": {"largest_longitudinal_e_C_per_m2": 0.46, "largest_longitudinal_d_pC_per_N": 3.0, "largest_shear_d_pC_per_N": 7.4, "size_of_hydrostatic_d_pC_per_N": 0.7, "largest_longitudinal_g_mV_m_per_N": 13.3, "largest_thickness_coupling_k2_percent": 0.4, "largest_shear_thickness_coupling_k2_percent": 1.4, "largest_clamped_film_e31f_C_per_m2": 0.63, "largest_harvesting_figure_GPa": 1.7, "e_C_per_m2": {"e15": 0.52, "e31": 0.22, "e33": -0.13}, "d_pC_per_N": {"d15": 7.4, "d31": 0.8, "d33": -1.0}, "elastic_constants_GPa": {"C11": 296, "C12": 73.1, "C13": 89.8, "C33": 285, "C44": 70.4, "C66": 79.4}}, "ground_state": {"method": "r²SCAN+U", "program": "dft", "energy_above_hull_meV_per_atom": 0, "magnetic_order": "antiferromagnetic"}, "notes_on_the_results": {"notes": ["The longitudinal e is largest in size along any direction 57° from c, at +0.46 C/m². Of that, +0.08 comes from the electrons with the atoms held, and +0.38 from the atoms' shifts.", "A plate's most nearly longitudinal thickness vibration has a coupling k² of up to 0.4%, with the plate's normal along (x, y, z) = (0.57, 0.57, 0.59). Along it, the static permittivity with the cell held is 25.0, and the stiffness against stretching is 251 GPa. A shear thickness vibration's k² is up to 1.4%, with the normal along any direction normal to c. Its motion is along (x, y, z) = (0.00, 0.00, 1.00) if the normal lies along x, with an e of 0.52 C/m² in size and a stiffness at zero field of 70.4 GPa. The static permittivity along that normal is 30.3.", "In a film that its substrate holds in the plane, the transverse coefficient e₃₁,f, which is the charge on its faces for a stretch in the plane, is up to 0.63 C/m² in size, with the film's normal along any direction 60° from c. With that normal, e₃₁,f is −0.63 C/m² for a stretch along (x, y, z) = (−0.50, 0.00, 0.86) if the normal lies between x and z, against −0.04 for one across that. Of the −0.63, −0.16 comes from the electrons with the atoms held, and −0.47 from the atoms' shifts, to which the vibration at 140 cm⁻¹ (42% O, 41% Sr and 16% V, by kinetic energy) gives −0.25. The harvesting figure e₃₁,f²/ε is up to 1.7 GPa, with the normal along (x, y, z) = (0.84, 0.00, 0.54), where the film's relative permittivity is 26.0.", "In size, the largest longitudinal d is 3.0 pC/N, along any direction 57° from c. The largest voltage coefficient g of a plate with electrodes on its faces, which is d over the free crystal's permittivity, both along its normal, is 13.3 mV m/N, along any direction 52° from c. The largest shear coefficient of any cut is 7.4 pC/N in size, with the field along any direction normal to c, and the shear in a plane that contains the field. The hydrostatic coefficient, which is the polarisation that an equal pressure on all sides gives, is 0.7 pC/N in size. For a field along the polar axis, in whichever sense gives the larger result, the least of the three principal strain coefficients is −0.8 pC/N. That is no further from zero than its error of 0.8 pC/N, so its sign isn't settled.", "A comparison in PBEsol, with a U of 2.4 eV on V, on the crystal relaxed again, gave no result. Under a small strain the magnetic atoms' orbitals changed their filling, so the response couldn't be followed. That relaxation, and any run in PBEsol with phonons or Berry phases, count in this record's times, but not in its values."]}, "run_times": {"this_property": ["r²SCAN+U finite-difference Γ-point phonons with their ground state (14 atoms, 200 k-points, spin-polarised): 28 min on 16 vCPUs (Intel Xeon).", "r²SCAN+U single point with Berry-phase polarisation, 26 runs (14 atoms, spin-polarised): from 12 s (7×7×7 k-mesh) to 3.6 min (9×9×9 k-mesh) on 16 vCPUs, summing to 28 min.", "HSE06 single point (14 atoms, 48 k-points, spin-polarised): 2.4 min on 16 vCPUs (Intel Xeon).", "HSE06 DFPT permittivity and Born charges with their ground state (14 atoms, 48 k-points, further k-points of its own for the field's response, spin-polarised): 4.6 min on 32 vCPUs (Intel Xeon).", "PBEsol+U single point, 6 runs (14 atoms, spin-polarised): from 13 s (36 k-points, light settings) to 2.8 min (75 k-points) on 4 vCPUs (AMD EPYC), summing to 4.8 min.", "PBEsol+U search for the lowest filling of the orbitals, 2 runs (14 atoms, 3×3×3 k-mesh, spin-polarised, light settings): 7 s to 2.9 min each on 4 vCPUs (AMD EPYC).", "PBEsol+U relaxation (14 atoms, 120 k-points, spin-polarised, 6 steps): 18 s on 16 vCPUs (AMD EPYC).", "PBEsol+U single point with band energies (14 atoms, 200 k-points, bands at 133 k-points, spin-polarised): 29 s on 16 vCPUs (AMD EPYC).", "PBEsol+U single point with band energies (14 atoms, 200 k-points, bands at 8 k-points, spin-polarised): 30 s on 4 vCPUs (AMD EPYC).", "PBEsol+U DFPT Γ-point phonons, permittivity and Born charges with their ground state (14 atoms, 200 k-points, 800-point k-mesh for the field's response in a reduced basis, 1,120-point k-mesh for the sum of the electric susceptibility, spin-polarised): 32 min on 16 vCPUs (Intel Xeon).", "PBEsol+U single point with Berry-phase polarisation, 2 runs (14 atoms, 9×9×9 k-mesh, spin-polarised): 23 to 44 s each on 16 vCPUs.", "Together these used 28 vCPU-hours."]}}